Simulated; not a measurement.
{"formula": "Sr4FeNbO8", "space_group": "Cmmm", "property": "magnetic ground state among collinear orders", "method": {"name": "r²SCAN+U (U = 2.5 eV on Fe)", "program": "dft", "known_error": "On oxides and halides with a U in our tests, it told rightly whether a magnet has a net moment or is an antiferromagnet in 158 of 184, missed measured ordered moments by 0.3 μB on average, and gave an order to 10 of 11 that really have none. Its competing phases and elements may have used one too. Put on one zero, their energies agreed within 0.13 meV per atom in nine of ten, but about one magnetic run in fifty ended in another state."}, "notes": ["The moments are spins alone, and a site's is that within a sphere whose radius is about 0.4 of its atom's shortest bond.", "A label such as O1 counts that element's sites, in the structure's order.", "In our tests on oxides, the gap in r²SCAN with a U missed measured ones by 0.5 eV on average, and was about as often too wide as too narrow."], "caution": "Some of these results are doubtful; see the notes after them.", "structure": {"cell": {"a": 5.593, "b": 12.662, "c": 5.589}, "sites": [["Sr", "4i", 0, 0.3525, 0], ["Sr", "4j", 0, 0.1448, 0.5], ["Fe", "2a", 0, 0, 0], ["Nb", "2c", 0.5, 0, 0.5], ["O", "4i", 0, 0.1617, 0], ["O", "4j", 0, 0.34, 0.5], ["O", "8o", 0.2521, 0, 0.2535]], "relaxed_in": "r²SCAN+U (U = 2.5 eV on Fe)", "starting_structure": "a guess, made by putting other elements into another crystal's structure, and relaxing or resizing it with learned potentials"}, "values": {"magnetic_order": "antiferromagnetic", "kind_of_order_is_decided_in_this_method": true, "net_moment_μB_per_formula_unit": 0.0, "site_moments_μB": {"Fe": [3.98, -3.98], "O1": [0.13, -0.13], "O3": [0.08, -0.08]}, "list_of_orders": [{"order": "the ground state's order (spins opposed in half of the Fe–Fe pairs at 5.59 Å and all at 6.92 Å)", "energy_meV_per_magnetic_atom": -16.8}, {"order": "spins opposed in half of the Fe–Fe pairs at 5.59 Å and half at 6.92 Å", "energy_meV_per_magnetic_atom": -16.7}, {"order": "spins opposed in half of the Fe–Fe pairs at 5.59 Å and none at 6.92 Å", "energy_meV_per_magnetic_atom": -16.4}, {"order": "spins opposed in all of the Fe–Fe pairs at 5.59 Å and half at 6.92 Å", "energy_meV_per_magnetic_atom": -4.2}, {"order": "parallel spins", "energy_meV_per_magnetic_atom": 0}]}, "ground_state": {"method": "r²SCAN+U", "program": "dft", "energy_above_hull_meV_per_atom": 0}, "notes_on_the_results": {"notes": ["By their coarse meshes of k-points, the list's energies can be several meV off.", "Spins are opposed in half of the Fe–Fe pairs at 5.59 Å and in all at 6.92 Å.", "This is the lowest state found from seven collinear starts. The list's distances and energies, per Fe, are from rougher runs with fewer k-points, on the structure relaxed from parallel spins. With the full k-points, and relaxed only where that promised a gain, this state lies 16.6 meV per Fe below parallel spins. Relaxing this order promised next to no gain, so its structure is the one to which the parallel start relaxed. The list leaves out further states, from −0.5 up."]}}